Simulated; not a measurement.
{"series": "The residual resistivity of Cu (fcc) with Pt on sites of Cu", "what_changes": "their number", "about": "These values are gathered from the members' own records, and the series may have further members that aren't given here. A pair of members is compared in the methods that have both. The methods disagree on it if two put it in opposite orders, each by more than any stated margin, and it's otherwise too close to tell if one is within that margin. Signs are counted likewise. A percentage is null where the mean size is within the margin. Agreement between methods doesn't show that they're right.", "quantities": [{"quantity": "the residual resistivity, in µΩ·cm", "methods_and_checks": ["The Kubo–Greenwood formula on plane-wave DFT in VASP, with our own extrapolation from an added scattering rate η to none, in three random supercells of about 200 sites, with their atoms at rest after relaxations by a learned potential and then PBEsol. The cells' scatter leaves a value unsure by several per cent or more, in all the methods alike, so close members' order is unsure. We didn't calculate whether a crystal would hold so much disorder. We compared about 680 of our results with about 3 defects for each 100 sites, in PBEsol, with the dilute limit by another method and program, which they needn't match exactly. In hosts with ample carriers, about 530 defects with no spin gave a median of 0.99 times that limit, with four fifths between 0.78 and 1.22 times, and all between 0.3 and 2.5. Another 70 weak scatterers, whose limit is under 5 µΩ·cm, gave 0.8 to 2.3 times, and 34 that were run with spin 0.2 to 1.9. In semimetals and other hosts with few carriers, 46 gave 0.1 to 3.3 times. That leaves out the cases that we call unresolved and ten whose guests lay in another place, and no larger amount was compared. The functionals share these errors, so their spread is no bound on them. This method narrowly passed its lab check on crystals. r²SCAN (or PBEsol, for three with moments) was off by a factor of 1.32 on average, where our limit for passing is 1.35, against the measured residual resistivities of 21 crystals with 2 to 26% of vacancies or solutes. It gave 0.6 to 1.3 times the measured value, but 3.5 times for one nitride whose perfect crystal is unstable. It put in the right order all ten pairs that differ only in amount, and whose measured values differ by over 20%. None had interstitials or exchanged atoms, and none was of NiAl, TiN, Ru, Mo, Rh or Ir."], "members": [{"member": "2.9 for each 100 of all its sites", "note": "Spin–orbit coupling, which these values lack, raised the resistivity of a lone defect of their sort by 16% in our other runs.", "r²SCAN": 4.1, "PBEsol": 4.2, "LDA": 4.2}, {"member": "12.0 for each 100 of all its sites", "note": "Spin–orbit coupling, which these values lack, raised the resistivity of a lone defect of their sort by 16% in our other runs.", "r²SCAN": 16.6, "PBEsol": 17.2, "LDA": 17.3}], "agreement": {"margin": 2.0, "all methods": {"on_each_member's_sign": {"agree": 2, "disagree": 0}, "on_each_pair's_order": {"agree": 1, "disagree": 0}}, "PBEsol against r²SCAN": {"on_each_member's_sign": {"agree": 2, "disagree": 0}, "on_each_pair's_order": {"agree": 1, "disagree": 0}, "mean_difference": 0.35, "mean_absolute_difference_as_percent_of_the_mean_size": 3.4, "mean_absolute_difference_in_changes_between_members_as_percent_of_their_mean_size": 4.0}, "LDA against r²SCAN": {"on_each_member's_sign": {"agree": 2, "disagree": 0}, "on_each_pair's_order": {"agree": 1, "disagree": 0}, "mean_difference": 0.4, "mean_absolute_difference_as_percent_of_the_mean_size": 3.9, "mean_absolute_difference_in_changes_between_members_as_percent_of_their_mean_size": 4.8}}}]}